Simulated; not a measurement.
{"formula": "RhBi2", "space_group": "Pnnm", "property": "Bader charges", "method": {"name": "r²SCAN+rVV10, with Bader's analysis of the density", "program": "our DFT code", "known_error": "In our tests on over 100 crystals, our DFT code's and VASP's mean charges of an element differed by 0.01 e in the median, and by about 0.3 e at most, in perchlorates, where our DFT code's match a calculation with all the electrons."}, "notes": ["A Bader charge is not an oxidation state: in a salt it's usually smaller, and in an alloy it also counts how the atoms share the space.", "Our own script averages the atoms' charges, and gives any maximum of the density on a bond between two like atoms of a non-metal or metalloid to those atoms.", "Electrons between the atoms, as in an electride, count as an atom's unless the density has a maximum there.", "The values leave out spin–orbit coupling.", "The remaining notes are on the crystal's structure and ground state.", "A measured crystal that otherwise matches it is reported with a distortion to a lower symmetry, which the calculated one lacks."], "structure": {"cell": {"a": 5.933, "b": 6.847, "c": 3.615}, "sites": [["Rh", "2a", 0, 0, 0], ["Bi", "4g", 0.1984, 0.3575, 0]], "relaxed_in": "r²SCAN+rVV10", "starting_structure": "a calculated one from the Open Quantum Materials Database"}, "values": {"mean_charges_e": {"Rh": -0.54, "Bi": 0.27}, "mean_basin_volumes_Å3": {"Rh": 19.8, "Bi": 26.8}}, "ground_state": {"method": "r²SCAN+rVV10", "program": "our DFT code", "energy_above_hull_meV_per_atom": 12, "magnetic_order": "none"}, "notes_on_the_results": {"notes": ["The remaining notes are on the crystal's structure and ground state.", "The crystal lies 12 meV per atom above another structure of this formula, a measured one (COD 1540264) in space group P2_1/c."]}, "run_times": {"this_property": ["Our DFT code, r²SCAN+rVV10 single point with Bader charges (6 atoms, 588 k-points): 30 s on 4 vCPUs (Intel Xeon)."]}}